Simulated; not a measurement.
{"formula": "Fr3AlF6", "space_group": "Fm-3m", "property": "band gap", "method": {"name": "HSE06, without phonons or spin–orbit coupling, but for the values that name the coupling", "program": "dft"}, "notes": ["The change that spin–orbit coupling makes to the gap is from HSE06 made self-consistent with it.", "The remaining notes are on the crystal's structure and ground state.", "Nearly all the compounds of Fr from which the hull is built are copies of like elements' compounds, so a missing competing phase is likelier than usual."], "structure": {"cell": {"a": 9.436}, "sites": [["Fr", "4a", 0, 0, 0], ["Fr", "8c", 0.25, 0.25, 0.25], ["Al", "4b", 0.5, 0.5, 0.5], ["F", "24e", 0.3069, 0, 0]], "relaxed_in": "r²SCAN", "starting_structure": "a guess, made by putting other elements into another crystal's structure, with its cell estimated from like compounds, by learned potentials and a fit to DFT's volumes"}, "values": {"band_gap_eV": 7.75, "gap_type": "indirect", "valence_top_at": "L", "conduction_bottom_at": "Γ", "least_direct_gap_eV": 7.8, "least_direct_gap_at": "Γ", "band_gap_with_spin_orbit_eV": 7.59, "least_direct_gap_with_spin_orbit_eV": 7.7}, "ground_state": {"method": "r²SCAN", "program": "dft", "energy_above_hull_meV_per_atom": 0, "band_gap_eV": 6.61, "band_gap_with_spin_orbit_eV": 6.55, "magnetic_order": "none"}, "notes_on_the_results": {"on_the_method": {"known_error": "In our tests on 19 halides to which it gave over 6 eV, HSE06 was 2 eV narrower than the measured gap on average."}}, "run_times": {"this_property": ["HSE06 single point with band energies, 2 runs (10 atoms): 11 s (16 k-points, bands at 1 k-point) and 12 s (3×3×3 k-mesh, bands at 3 k-points) on 16 vCPUs (Intel Xeon).", "HSE06+SOC single point with band energies (10 atoms, 16 k-points, bands at 1 k-point): 2.0 min on 32 vCPUs (Intel Xeon).", "Together these used 69 vCPU-minutes."]}}